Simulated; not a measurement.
{"series": "on α-cristobalite SiO₂(101) with 4.9 single silanols per nm²: first a precursor of Si binds at O–H and loses Cl as HCl; and in this step H₂O replaces the grafted group's Cl with OH, releasing HCl, helped by one H₂O from the gas, which passes the proton on", "what_changes": "the rest of the precursor", "about": "These values are gathered from the members' own records, and the series may have further members that aren't given here. A pair of members is compared in the methods that have both. The methods disagree on it if two put it in opposite orders, each by more than any stated margin, and it's otherwise too close to tell if one is within that margin. Signs are counted likewise. A percentage is null where the mean size is within the margin. Agreement between methods doesn't show that they're right.", "quantities": [{"quantity": "the barrier from the lowest earlier minimum on the surface to the saddle, in eV", "methods_and_checks": ["Plane-wave PAW DFT on slabs in the DFT code, with no zero-point terms. A learned potential proposed the structures, r²SCAN+rVV10 converged them, and any other method is a single point on those. This sort of step missed our check against measurements. Against 4 measured apparent activation energies, of silanes with silica's OH and of water with Al–CH₃, with zero-point terms added, r²SCAN+rVV10 was off by 0.27 eV on average (31% of their mean size), and too low in 2. On the same structures the error was 0.26 eV (30%) in HSE06-D3(BJ), 0.28 eV (33%) in rev-vdW-DF2, 0.48 eV (56%) in RPBE. Of 5 differences over 0.3 eV between those cases, r²SCAN+rVV10 had the right sign in 3, and was off by 0.45 eV (55%) on average. One reference was measured in supercritical CO₂, and one is our slope through two measured rates. No barrier of a metal precursor, or on a nitride, was checked. As a rough test of energies, one molecule's ligand exchanges in r²SCAN+rVV10 released this share of a whole cycle's measured heat, which includes the film's condensation: 72% for Al₂O₃. RPBE has no dispersion term, so can put a state that dispersion binds, as it does a large adsorbed molecule, far too high. The methods' agreement is therefore also counted without it. A value “on a cluster” is a hybrid's on the slab, corrected to the named method on a cluster that is cut from it, and so isn't independent of that hybrid's."], "members": [{"member": "Si(nPr)Cl₃", "note": "Its own record lists a doubt.", "r²SCAN+rVV10": 0.93, "CCSD(T) on a cluster": 1.05, "HSE06-D3(BJ)": 0.95, "rev-vdW-DF2": 0.94, "RPBE": 1.01, "ωB97M-V": 0.96}, {"member": "SiCl₄", "note": "Its own record lists a doubt.", "r²SCAN+rVV10": 0.62, "CCSD(T) on a cluster": 0.76, "HSE06-D3(BJ)": 0.67, "rev-vdW-DF2": 0.64, "RPBE": 0.84, "ωB97M-V": 0.65}, {"member": "SiHCl₃", "note": "Its own record lists a doubt.", "r²SCAN+rVV10": 0.61, "CCSD(T) on a cluster": 0.73, "HSE06-D3(BJ)": 0.64, "rev-vdW-DF2": 0.62, "RPBE": 0.76, "ωB97M-V": 0.63}, {"member": "Si₂Cl₆", "r²SCAN+rVV10": 0.57, "CCSD(T) on a cluster": 0.78, "HSE06-D3(BJ)": 0.7, "rev-vdW-DF2": 0.64, "RPBE": 0.81, "ωB97M-V": 0.67}], "agreement": {"margin": 0.03, "all methods but CCSD(T) on a cluster and RPBE": {"on_each_member's_sign": {"agree": 4, "disagree": 0}, "on_each_pair's_order": {"agree": 3, "disagree": 1, "too_close_to_tell": 2}}, "all methods": {"on_each_member's_sign": {"agree": 4, "disagree": 0}, "on_each_pair's_order": {"agree": 3, "disagree": 1, "too_close_to_tell": 2}}, "HSE06-D3(BJ) against r²SCAN+rVV10": {"on_each_member's_sign": {"agree": 4, "disagree": 0}, "on_each_pair's_order": {"agree": 3, "disagree": 1, "too_close_to_tell": 2}, "mean_difference": 0.0575, "mean_absolute_difference_as_percent_of_the_mean_size": 8.4, "mean_absolute_difference_in_changes_between_members_as_percent_of_their_mean_size": 32.1}, "rev-vdW-DF2 against r²SCAN+rVV10": {"on_each_member's_sign": {"agree": 4, "disagree": 0}, "on_each_pair's_order": {"agree": 3, "disagree": 0, "too_close_to_tell": 3}, "mean_difference": 0.0275, "mean_absolute_difference_as_percent_of_the_mean_size": 4.0, "mean_absolute_difference_in_changes_between_members_as_percent_of_their_mean_size": 17.4}, "ωB97M-V against r²SCAN+rVV10": {"on_each_member's_sign": {"agree": 4, "disagree": 0}, "on_each_pair's_order": {"agree": 3, "disagree": 1, "too_close_to_tell": 2}, "mean_difference": 0.045, "mean_absolute_difference_as_percent_of_the_mean_size": 6.6, "mean_absolute_difference_in_changes_between_members_as_percent_of_their_mean_size": 22.0}, "CCSD(T) on a cluster against r²SCAN+rVV10": {"on_each_member's_sign": {"agree": 4, "disagree": 0}, "on_each_pair's_order": {"agree": 3, "disagree": 1, "too_close_to_tell": 2}, "mean_difference": 0.148, "mean_absolute_difference_as_percent_of_the_mean_size": 21.6, "mean_absolute_difference_in_changes_between_members_as_percent_of_their_mean_size": 26.6}, "RPBE against r²SCAN+rVV10": {"on_each_member's_sign": {"agree": 4, "disagree": 0}, "on_each_pair's_order": {"agree": 3, "disagree": 1, "too_close_to_tell": 2}, "mean_difference": 0.173, "mean_absolute_difference_as_percent_of_the_mean_size": 25.3, "mean_absolute_difference_in_changes_between_members_as_percent_of_their_mean_size": 50.5}}}, {"quantity": "the largest rise on the whole way from the reactants to the products, any desorption included, in eV", "methods_and_checks": ["Plane-wave PAW DFT on slabs in the DFT code, with no zero-point terms. A learned potential proposed the structures, r²SCAN+rVV10 converged them, and any other method is a single point on those. This sort of step missed our check against measurements. Against 4 measured apparent activation energies, of silanes with silica's OH and of water with Al–CH₃, with zero-point terms added, r²SCAN+rVV10 was off by 0.27 eV on average (31% of their mean size), and too low in 2. On the same structures the error was 0.26 eV (30%) in HSE06-D3(BJ), 0.28 eV (33%) in rev-vdW-DF2, 0.48 eV (56%) in RPBE. Of 5 differences over 0.3 eV between those cases, r²SCAN+rVV10 had the right sign in 3, and was off by 0.45 eV (55%) on average. One reference was measured in supercritical CO₂, and one is our slope through two measured rates. No barrier of a metal precursor, or on a nitride, was checked. As a rough test of energies, one molecule's ligand exchanges in r²SCAN+rVV10 released this share of a whole cycle's measured heat, which includes the film's condensation: 72% for Al₂O₃. RPBE has no dispersion term, so can put a state that dispersion binds, as it does a large adsorbed molecule, far too high. The methods' agreement is therefore also counted without it. A value “on a cluster” is a hybrid's on the slab, corrected to the named method on a cluster that is cut from it, and so isn't independent of that hybrid's."], "members": [{"member": "Si(nPr)Cl₃", "note": "Its own record lists a doubt.", "r²SCAN+rVV10": 1.02, "CCSD(T) on a cluster": 1.05, "HSE06-D3(BJ)": 0.98, "rev-vdW-DF2": 0.94, "RPBE": 1.01, "ωB97M-V": 0.96}, {"member": "SiCl₄", "note": "Its own record lists a doubt.", "r²SCAN+rVV10": 1.41, "CCSD(T) on a cluster": 1.21, "HSE06-D3(BJ)": 1.41, "rev-vdW-DF2": 1.33, "RPBE": 0.84, "ωB97M-V": 1.26}, {"member": "SiHCl₃", "note": "Its own record lists a doubt.", "r²SCAN+rVV10": 1.0, "CCSD(T) on a cluster": 0.81, "HSE06-D3(BJ)": 0.96, "rev-vdW-DF2": 0.89, "RPBE": 0.76, "ωB97M-V": 0.87}, {"member": "Si₂Cl₆", "r²SCAN+rVV10": 1.25, "CCSD(T) on a cluster": 1.12, "HSE06-D3(BJ)": 1.29, "rev-vdW-DF2": 1.19, "RPBE": 0.81, "ωB97M-V": 1.16}], "agreement": {"margin": 0.03, "all methods but CCSD(T) on a cluster and RPBE": {"on_each_member's_sign": {"agree": 4, "disagree": 0}, "on_each_pair's_order": {"agree": 5, "disagree": 0, "too_close_to_tell": 1}}, "all methods": {"on_each_member's_sign": {"agree": 4, "disagree": 0}, "on_each_pair's_order": {"agree": 2, "disagree": 2, "too_close_to_tell": 2}}, "HSE06-D3(BJ) against r²SCAN+rVV10": {"on_each_member's_sign": {"agree": 4, "disagree": 0}, "on_each_pair's_order": {"agree": 5, "disagree": 0, "too_close_to_tell": 1}, "mean_difference": -0.01, "mean_absolute_difference_as_percent_of_the_mean_size": 2.6, "mean_absolute_difference_in_changes_between_members_as_percent_of_their_mean_size": 19.2}, "rev-vdW-DF2 against r²SCAN+rVV10": {"on_each_member's_sign": {"agree": 4, "disagree": 0}, "on_each_pair's_order": {"agree": 5, "disagree": 0, "too_close_to_tell": 1}, "mean_difference": -0.0825, "mean_absolute_difference_as_percent_of_the_mean_size": 7.1, "mean_absolute_difference_in_changes_between_members_as_percent_of_their_mean_size": 10.3}, "ωB97M-V against r²SCAN+rVV10": {"on_each_member's_sign": {"agree": 4, "disagree": 0}, "on_each_pair's_order": {"agree": 5, "disagree": 0, "too_close_to_tell": 1}, "mean_difference": -0.108, "mean_absolute_difference_as_percent_of_the_mean_size": 9.2, "mean_absolute_difference_in_changes_between_members_as_percent_of_their_mean_size": 21.2}, "CCSD(T) on a cluster against r²SCAN+rVV10": {"on_each_member's_sign": {"agree": 4, "disagree": 0}, "on_each_pair's_order": {"agree": 5, "disagree": 0, "too_close_to_tell": 1}, "mean_difference": -0.122, "mean_absolute_difference_as_percent_of_the_mean_size": 11.8, "mean_absolute_difference_in_changes_between_members_as_percent_of_their_mean_size": 51.4}, "RPBE against r²SCAN+rVV10": {"on_each_member's_sign": {"agree": 4, "disagree": 0}, "on_each_pair's_order": {"agree": 2, "disagree": 2, "too_close_to_tell": 2}, "mean_difference": -0.315, "mean_absolute_difference_as_percent_of_the_mean_size": 26.9, "mean_absolute_difference_in_changes_between_members_as_percent_of_their_mean_size": 128.8}}}, {"quantity": "the saddle's energy from the gas, in eV", "methods_and_checks": ["Plane-wave PAW DFT on slabs in the DFT code, with no zero-point terms. A learned potential proposed the structures, r²SCAN+rVV10 converged them, and any other method is a single point on those. This sort of step missed our check against measurements. Against 4 measured apparent activation energies, of silanes with silica's OH and of water with Al–CH₃, with zero-point terms added, r²SCAN+rVV10 was off by 0.27 eV on average (31% of their mean size), and too low in 2. On the same structures the error was 0.26 eV (30%) in HSE06-D3(BJ), 0.28 eV (33%) in rev-vdW-DF2, 0.48 eV (56%) in RPBE. Of 5 differences over 0.3 eV between those cases, r²SCAN+rVV10 had the right sign in 3, and was off by 0.45 eV (55%) on average. One reference was measured in supercritical CO₂, and one is our slope through two measured rates. No barrier of a metal precursor, or on a nitride, was checked. As a rough test of energies, one molecule's ligand exchanges in r²SCAN+rVV10 released this share of a whole cycle's measured heat, which includes the film's condensation: 72% for Al₂O₃. RPBE has no dispersion term, so can put a state that dispersion binds, as it does a large adsorbed molecule, far too high. The methods' agreement is therefore also counted without it. A value “on a cluster” is a hybrid's on the slab, corrected to the named method on a cluster that is cut from it, and so isn't independent of that hybrid's."], "members": [{"member": "Si(nPr)Cl₃", "note": "Its own record lists a doubt.", "r²SCAN+rVV10": -0.34, "CCSD(T) on a cluster": -0.05, "HSE06-D3(BJ)": -0.2, "rev-vdW-DF2": -0.19, "RPBE": 0.54, "ωB97M-V": -0.16}, {"member": "SiCl₄", "note": "Its own record lists a doubt.", "r²SCAN+rVV10": -0.93, "CCSD(T) on a cluster": -0.6, "HSE06-D3(BJ)": -0.8, "rev-vdW-DF2": -0.78, "RPBE": 0.14, "ωB97M-V": -0.72}, {"member": "SiHCl₃", "note": "Its own record lists a doubt.", "r²SCAN+rVV10": -0.75, "CCSD(T) on a cluster": -0.45, "HSE06-D3(BJ)": -0.61, "rev-vdW-DF2": -0.6, "RPBE": 0.28, "ωB97M-V": -0.58}, {"member": "Si₂Cl₆", "r²SCAN+rVV10": -0.63, "CCSD(T) on a cluster": -0.31, "HSE06-D3(BJ)": -0.45, "rev-vdW-DF2": -0.48, "RPBE": 0.27, "ωB97M-V": -0.44}], "agreement": {"margin": 0.03, "all methods but CCSD(T) on a cluster and RPBE": {"on_each_member's_sign": {"agree": 4, "disagree": 0}, "on_each_pair's_order": {"agree": 6, "disagree": 0}}, "all methods": {"on_each_member's_sign": {"agree": 0, "disagree": 4}, "on_each_pair's_order": {"agree": 5, "disagree": 0, "too_close_to_tell": 1}}, "HSE06-D3(BJ) against r²SCAN+rVV10": {"on_each_member's_sign": {"agree": 4, "disagree": 0}, "on_each_pair's_order": {"agree": 6, "disagree": 0}, "mean_difference": 0.148, "mean_absolute_difference_as_percent_of_the_mean_size": 22.3, "mean_absolute_difference_in_changes_between_members_as_percent_of_their_mean_size": 7.9}, "rev-vdW-DF2 against r²SCAN+rVV10": {"on_each_member's_sign": {"agree": 4, "disagree": 0}, "on_each_pair's_order": {"agree": 6, "disagree": 0}, "mean_difference": 0.15, "mean_absolute_difference_as_percent_of_the_mean_size": 22.6, "mean_absolute_difference_in_changes_between_members_as_percent_of_their_mean_size": 0.0}, "ωB97M-V against r²SCAN+rVV10": {"on_each_member's_sign": {"agree": 4, "disagree": 0}, "on_each_pair's_order": {"agree": 6, "disagree": 0}, "mean_difference": 0.188, "mean_absolute_difference_as_percent_of_the_mean_size": 28.3, "mean_absolute_difference_in_changes_between_members_as_percent_of_their_mean_size": 6.9}, "CCSD(T) on a cluster against r²SCAN+rVV10": {"on_each_member's_sign": {"agree": 4, "disagree": 0}, "on_each_pair's_order": {"agree": 6, "disagree": 0}, "mean_difference": 0.31, "mean_absolute_difference_as_percent_of_the_mean_size": 46.8, "mean_absolute_difference_in_changes_between_members_as_percent_of_their_mean_size": 7.4}, "RPBE against r²SCAN+rVV10": {"on_each_member's_sign": {"agree": 0, "disagree": 4}, "on_each_pair's_order": {"agree": 5, "disagree": 0, "too_close_to_tell": 1}, "mean_difference": 0.97, "mean_absolute_difference_as_percent_of_the_mean_size": 146.4, "mean_absolute_difference_in_changes_between_members_as_percent_of_their_mean_size": 37.0}}}, {"quantity": "the adsorption energy, in eV", "methods_and_checks": ["Plane-wave PAW DFT on slabs in the DFT code, with no zero-point terms. A learned potential proposed the structures, r²SCAN+rVV10 converged them, and any other method is a single point on those. This sort of step missed our check against measurements. Against 4 measured apparent activation energies, of silanes with silica's OH and of water with Al–CH₃, with zero-point terms added, r²SCAN+rVV10 was off by 0.27 eV on average (31% of their mean size), and too low in 2. On the same structures the error was 0.26 eV (30%) in HSE06-D3(BJ), 0.28 eV (33%) in rev-vdW-DF2, 0.48 eV (56%) in RPBE. Of 5 differences over 0.3 eV between those cases, r²SCAN+rVV10 had the right sign in 3, and was off by 0.45 eV (55%) on average. One reference was measured in supercritical CO₂, and one is our slope through two measured rates. No barrier of a metal precursor, or on a nitride, was checked. As a rough test of energies, one molecule's ligand exchanges in r²SCAN+rVV10 released this share of a whole cycle's measured heat, which includes the film's condensation: 72% for Al₂O₃. RPBE has no dispersion term, so can put a state that dispersion binds, as it does a large adsorbed molecule, far too high. The methods' agreement is therefore also counted without it. A value “on a cluster” is a hybrid's on the slab, corrected to the named method on a cluster that is cut from it, and so isn't independent of that hybrid's."], "members": [{"member": "Si(nPr)Cl₃", "note": "Its own record lists a doubt.", "r²SCAN+rVV10": -1.27, "CCSD(T) on a cluster": -1.09, "HSE06-D3(BJ)": -1.15, "rev-vdW-DF2": -1.12, "RPBE": -0.47, "ωB97M-V": -1.12}, {"member": "SiCl₄", "note": "Its own record lists a doubt.", "r²SCAN+rVV10": -1.54, "CCSD(T) on a cluster": -1.36, "HSE06-D3(BJ)": -1.46, "rev-vdW-DF2": -1.42, "RPBE": -0.71, "ωB97M-V": -1.37}, {"member": "SiHCl₃", "note": "Its own record lists a doubt.", "r²SCAN+rVV10": -1.37, "CCSD(T) on a cluster": -1.18, "HSE06-D3(BJ)": -1.25, "rev-vdW-DF2": -1.22, "RPBE": -0.49, "ωB97M-V": -1.21}, {"member": "Si₂Cl₆", "r²SCAN+rVV10": -1.2, "CCSD(T) on a cluster": -1.09, "HSE06-D3(BJ)": -1.15, "rev-vdW-DF2": -1.12, "RPBE": -0.54, "ωB97M-V": -1.1}], "agreement": {"margin": 0.03, "all methods but CCSD(T) on a cluster and RPBE": {"on_each_member's_sign": {"agree": 4, "disagree": 0}, "on_each_pair's_order": {"agree": 5, "disagree": 0, "too_close_to_tell": 1}}, "all methods": {"on_each_member's_sign": {"agree": 4, "disagree": 0}, "on_each_pair's_order": {"agree": 3, "disagree": 2, "too_close_to_tell": 1}}, "HSE06-D3(BJ) against r²SCAN+rVV10": {"on_each_member's_sign": {"agree": 4, "disagree": 0}, "on_each_pair's_order": {"agree": 5, "disagree": 0, "too_close_to_tell": 1}, "mean_difference": 0.0925, "mean_absolute_difference_as_percent_of_the_mean_size": 6.9, "mean_absolute_difference_in_changes_between_members_as_percent_of_their_mean_size": 22.3}, "rev-vdW-DF2 against r²SCAN+rVV10": {"on_each_member's_sign": {"agree": 4, "disagree": 0}, "on_each_pair's_order": {"agree": 5, "disagree": 0, "too_close_to_tell": 1}, "mean_difference": 0.125, "mean_absolute_difference_as_percent_of_the_mean_size": 9.3, "mean_absolute_difference_in_changes_between_members_as_percent_of_their_mean_size": 21.4}, "ωB97M-V against r²SCAN+rVV10": {"on_each_member's_sign": {"agree": 4, "disagree": 0}, "on_each_pair's_order": {"agree": 5, "disagree": 0, "too_close_to_tell": 1}, "mean_difference": 0.145, "mean_absolute_difference_as_percent_of_the_mean_size": 10.8, "mean_absolute_difference_in_changes_between_members_as_percent_of_their_mean_size": 19.6}, "CCSD(T) on a cluster against r²SCAN+rVV10": {"on_each_member's_sign": {"agree": 4, "disagree": 0}, "on_each_pair's_order": {"agree": 5, "disagree": 0, "too_close_to_tell": 1}, "mean_difference": 0.165, "mean_absolute_difference_as_percent_of_the_mean_size": 12.3, "mean_absolute_difference_in_changes_between_members_as_percent_of_their_mean_size": 21.4}, "RPBE against r²SCAN+rVV10": {"on_each_member's_sign": {"agree": 4, "disagree": 0}, "on_each_pair's_order": {"agree": 3, "disagree": 2, "too_close_to_tell": 1}, "mean_difference": 0.792, "mean_absolute_difference_as_percent_of_the_mean_size": 58.9, "mean_absolute_difference_in_changes_between_members_as_percent_of_their_mean_size": 61.6}}}, {"quantity": "the reaction energy, in eV", "methods_and_checks": ["Plane-wave PAW DFT on slabs in the DFT code, with no zero-point terms. A learned potential proposed the structures, r²SCAN+rVV10 converged them, and any other method is a single point on those. This sort of step missed our check against measurements. Against 4 measured apparent activation energies, of silanes with silica's OH and of water with Al–CH₃, with zero-point terms added, r²SCAN+rVV10 was off by 0.27 eV on average (31% of their mean size), and too low in 2. On the same structures the error was 0.26 eV (30%) in HSE06-D3(BJ), 0.28 eV (33%) in rev-vdW-DF2, 0.48 eV (56%) in RPBE. Of 5 differences over 0.3 eV between those cases, r²SCAN+rVV10 had the right sign in 3, and was off by 0.45 eV (55%) on average. One reference was measured in supercritical CO₂, and one is our slope through two measured rates. No barrier of a metal precursor, or on a nitride, was checked. As a rough test of energies, one molecule's ligand exchanges in r²SCAN+rVV10 released this share of a whole cycle's measured heat, which includes the film's condensation: 72% for Al₂O₃. RPBE has no dispersion term, so can put a state that dispersion binds, as it does a large adsorbed molecule, far too high. The methods' agreement is therefore also counted without it. A value “on a cluster” is a hybrid's on the slab, corrected to the named method on a cluster that is cut from it, and so isn't independent of that hybrid's."], "members": [{"member": "Si(nPr)Cl₃", "note": "Its own record lists a doubt.", "r²SCAN+rVV10": -0.37, "HSE06-D3(BJ)": -0.27, "rev-vdW-DF2": -0.33, "RPBE": -0.22, "ωB97M-V": -0.36}, {"member": "SiCl₄", "note": "Its own record lists a doubt.", "r²SCAN+rVV10": -0.49, "HSE06-D3(BJ)": -0.39, "rev-vdW-DF2": -0.42, "RPBE": -0.33, "ωB97M-V": -0.46}, {"member": "SiHCl₃", "note": "Its own record lists a doubt.", "r²SCAN+rVV10": -0.42, "HSE06-D3(BJ)": -0.34, "rev-vdW-DF2": -0.37, "RPBE": -0.24, "ωB97M-V": -0.4}, {"member": "Si₂Cl₆", "r²SCAN+rVV10": -0.3, "HSE06-D3(BJ)": -0.22, "rev-vdW-DF2": -0.26, "RPBE": -0.14, "ωB97M-V": -0.27}], "agreement": {"margin": 0.03, "all methods but RPBE": {"on_each_member's_sign": {"agree": 4, "disagree": 0}, "on_each_pair's_order": {"agree": 6, "disagree": 0}}, "all methods": {"on_each_member's_sign": {"agree": 4, "disagree": 0}, "on_each_pair's_order": {"agree": 5, "disagree": 0, "too_close_to_tell": 1}}, "HSE06-D3(BJ) against r²SCAN+rVV10": {"on_each_member's_sign": {"agree": 4, "disagree": 0}, "on_each_pair's_order": {"agree": 6, "disagree": 0}, "mean_difference": 0.09, "mean_absolute_difference_as_percent_of_the_mean_size": 22.8, "mean_absolute_difference_in_changes_between_members_as_percent_of_their_mean_size": 12.9}, "rev-vdW-DF2 against r²SCAN+rVV10": {"on_each_member's_sign": {"agree": 4, "disagree": 0}, "on_each_pair's_order": {"agree": 6, "disagree": 0}, "mean_difference": 0.05, "mean_absolute_difference_as_percent_of_the_mean_size": 12.7, "mean_absolute_difference_in_changes_between_members_as_percent_of_their_mean_size": 16.1}, "ωB97M-V against r²SCAN+rVV10": {"on_each_member's_sign": {"agree": 4, "disagree": 0}, "on_each_pair's_order": {"agree": 6, "disagree": 0}, "mean_difference": 0.0225, "mean_absolute_difference_as_percent_of_the_mean_size": 5.7, "mean_absolute_difference_in_changes_between_members_as_percent_of_their_mean_size": 11.3}, "RPBE against r²SCAN+rVV10": {"on_each_member's_sign": {"agree": 4, "disagree": 0}, "on_each_pair's_order": {"agree": 5, "disagree": 0, "too_close_to_tell": 1}, "mean_difference": 0.162, "mean_absolute_difference_as_percent_of_the_mean_size": 41.1, "mean_absolute_difference_in_changes_between_members_as_percent_of_their_mean_size": 14.5}}}]}